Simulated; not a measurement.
{"formula": "NaCrVCl6", "space_group": "P-31c", "property": "refractive index and optical absorption", "method": {"name": "r²SCAN+U by independent particles, moved to HSE06's gap, without excitons, local fields, phonons or spin–orbit coupling", "program": "dft", "known_error": "We have no test on magnets, and in our tests on 54 other crystals with direct gaps over 1.2 eV, it missed the refractive index measured below the gap by 3% on average."}, "notes": ["In a magnet one shift for all transitions is crude, and those within an ion's own shell, which colour many such crystals, are missing.", "HSE06 can hold up moments and open a false gap in a compound that is really a metal, as many with one d electron or a mixed valence are.", "The onsets share the error of HSE06's gap. In our tests on 44 magnetic insulators of 3d metals, HSE06 missed the measured gap, mostly an edge of absorption, by 0.7 eV on average, and was usually too wide.", "Coordinates of k are in the reciprocal axes of the conventional cell.", "The remaining notes are on the crystal's structure and ground state.", "In our tests on five chlorides and bromides, the gap in r²SCAN with a U was up to 1.5 eV too narrow.", "r²SCAN+U can choose the wrong magnetic order, or give one to a crystal that really has none."], "caution": "The crystal's structure or ground state is in some doubt; see the notes after the results.", "values": {"refractive_index_at_long_wavelengths": 1.9, "electronic_permittivity": 3.61, "refractive_index_at_589_nm": 2.56, "refractive_index_at_589_nm_by_polarisation": {"across c": 2.91, "along c": 1.75}, "birefringence_at_long_wavelengths": 0.123, "birefringence_at_589_nm": 1.159, "abbe_number": null, "onset_of_direct_absorption_at_1_per_μm_eV": 1.98, "onset_above_band_gap_eV": 0.01, "onset_of_direct_absorption_at_10_per_μm_eV": 2.04, "direct_absorption_at_589_nm_per_μm": 26, "efficiency_of_an_ideal_solar_cell_0.5_μm_thick_by_direct_absorption_percent": 8.8}, "structure": {"cell": {"a": 6.269, "c": 12.178}, "sites": [["Na", "2b", 0, 0, 0], ["Cr", "2c", "1/3", "2/3", 0.25], ["V", "2d", "2/3", "1/3", 0.25], ["Cl", "12i", 0.0137, 0.3664, 0.1385]], "relaxed_in": "r²SCAN+U (U = 1 eV on Cr and 1 eV on V)", "starting_structure": "a calculated one from the Alexandria database"}, "ground_state": {"method": "r²SCAN+U", "program": "dft", "energy_above_hull_meV_per_atom": 0, "magnetic_order": "ferromagnetic", "kind_of_order_is_decided_in_this_method": false}, "notes_on_the_results": {"notes": ["Every transition is moved up by 0.93 eV, which makes the least direct gap 1.98 eV, as in HSE06. That is also its band gap, to within 0.02 eV.", "The transition across r²SCAN+U's least direct gap, at a point near k = (0.43, −0.1, 0.25), is weak: its Kane energy 2|p|²/m is 0.02 eV, as a mean over polarisations. No transition at that point up to 3.0 eV higher has a mean Kane energy of 1 eV. But absorption is strong just above that gap, so the transition across the least direct gap doesn't describe the edge.", "Up to 9 eV, the mean ε₂, smoothed by 0.1 eV, has 5 peaks, of which the lowest in energy and the most prominent are 3.3 at 2.1 eV, 1.6 at 5.1 eV, 3.6 at 6.4 eV and 2.8 at 8.0 eV.", "Light of 589 nm lies above the direct gap, so the index there is the real part of a complex one, which we haven't tested and which can change fast with the wavelength. The mean index doesn't rise from 656 nm to 486, where it is 2.23 and 1.71, so it has no Abbe number.", "Sunlight (AM1.5G) offers 15.2 mA/cm² above the band gap of 1.97 eV, of which a film 500 nm thick on a mirror, with no reflection at its front, absorbs 5.8. With only the radiative loss of a perfect absorber with that gap, a film's efficiency would be 8.8%.", "The remaining notes are on the crystal's structure and ground state.", "The magnetic order is undecided, since the lowest states are too close to rank with confidence."]}, "run_times": {"this_property": ["HSE06 single point with band energies (18 atoms, 32 k-points, bands at 2 k-points, spin-polarised): 1.9 min on 16 vCPUs (Intel Xeon).", "r²SCAN+U single point with independent-particle optics (18 atoms, 144 k-points, 181 bands, k·p interpolation between the k-points, spin-polarised): 70 s on 16 vCPUs (Intel Xeon).", "r²SCAN+U single point with independent-particle optics (18 atoms, 144 k-points, 1 k-point for the optics, 47 empty bands, spin-polarised): 51 s on 16 vCPUs (Intel Xeon).", "Together these used 63 vCPU-minutes."]}}